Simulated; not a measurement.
{"formula": "Ba2NpCl8", "space_group": "C2/m", "property": "relaxed structure and formation energy", "method": {"name": "r²SCAN+rVV10", "program": "dft", "known_error": "On compounds of Pa to Cm in our tests, with or without rVV10, it missed over 50 measured formation enthalpies by 0.07 to 0.08 eV per atom and 147 volumes by 2.2% on average."}, "notes": ["A learned potential took the relaxation's first steps, and DFT finished it. No distortion of lower symmetry was looked for, except any that an order of spins or orbitals brings, so the crystal may be unstable against one.", "The values with spin–orbit coupling rest on a further run, with no atom moved and the spins started along c. All the others leave it out. With Pa to Cm we haven't tested the coupling's effect on the formation energy against measurement, and it can differ much between functionals and between programs.", "The hull is built from a list of measured and predicted phases of these elements, in the same method. Most of those were relaxed by a learned potential and then loosely by DFT, which in a few left the potential's cell as it was.", "In our tests the cohesive energies of Th to Cm missed by up to 1 eV per atom.", "A label such as Cl1 counts that element's sites, in the structure's order.", "The formation energy is relative to bcc Ba, α-Np and Cl₂ molecules.", "Our list of phases has no other structure of this formula, so none was compared.", "A partly filled 5f shell has several states in r²SCAN, and a calculation can end in one that is up to 0.1 eV per atom above the lowest, with another gap and another ranking of the magnetic orders.", "The moments on neptunium are the spins alone, without the orbital moment, which opposes the spin and is usually as large or larger. The real moments on neptunium, and their order, may be quite different, or they may vanish.", "Neptunium has no stable isotope, so this crystal is radioactive.", "r²SCAN+rVV10 can choose the wrong magnetic order, or give one to a crystal that really has none."], "caution": "Some of these results are doubtful; see the notes after them.", "structure": {"cell": {"a": 19.536, "b": 4.902, "c": 6.411, "beta": 105.4}, "sites": [["Ba", "4i", 0.3282, 0, 0.3155], ["Np", "2a", 0, 0, 0], ["Cl", "4i", 0.0861, 0, 0.3996], ["Cl", "4i", 0.13, 0, 0.944], ["Cl", "4i", 0.2734, 0, 0.7367], ["Cl", "4i", 0.4804, 0, 0.2135]], "relaxed_in": "r²SCAN+rVV10", "before_relaxation": {"source": "a calculated one from the Alexandria database", "space_group": "C2/m", "cell": {"a": 20.514, "b": 4.855, "c": 6.607, "beta": 103.3}, "sites": [["Ba", "4i", 0.333, 0, 0.3385], ["Np", "2a", 0, 0, 0], ["Cl", "4i", 0.0838, 0, 0.3808], ["Cl", "4i", 0.1236, 0, 0.9293], ["Cl", "4i", 0.2664, 0, 0.7297], ["Cl", "4i", 0.4813, 0, 0.2104]]}}, "values": {"formation_energy_eV_per_atom": -2.619, "energy_above_hull_meV_per_atom": 27, "cohesive_energy_eV_per_atom": 4.42, "band_gap_eV": 1.44, "gap_is_direct": false, "least_direct_gap_eV": 1.48, "density_g_per_cm3": 4.46, "volume_Å3_per_atom": 26.9, "magnetic_order": "ferromagnetic", "kind_of_order_is_decided_in_this_method": false, "net_moment_μB_per_formula_unit": 3.0, "formation_energy_with_spin_orbit_eV_per_atom": -2.615, "band_gap_with_spin_orbit_eV": 1.35, "dimensions_of_bonding": 3, "is_polar": false, "nearest_neighbours_Å": {"Np–Cl": 2.66, "Ba–Cl": 3.11}, "neighbours": {"Ba": "9 Cl at 3.11 to 3.58 Å [1 more Cl at 3.97 Å]", "Np": "8 Cl (2 at 2.66, 2 at 2.67 and 4 at 2.88 Å) [NpCl₈ cube]", "Cl1": "1 Np at 2.67 Å and 2 Ba at 3.24 Å", "Cl2": "1 Np at 2.66 Å and 2 Ba at 3.19 Å", "Cl3": "4 Ba (2 at 3.11, 1 at 3.16 and 1 at 3.58 Å)", "Cl4": "2 Np at 2.88 Å (117° apart) and 1 Ba at 3.21 Å"}, "lowest_mixture_of_other_formulas": [{"formula": "BaCl2", "space_group": "Pnma", "share_of_atoms": 0.545, "formation_energy_eV_per_atom": -3.03, "structure_is_from": "the Materials Project"}, {"formula": "NpCl4", "space_group": "I4_1/a", "share_of_atoms": 0.455, "formation_energy_eV_per_atom": -2.186, "structure_is_by_analogy": true}], "energy_above_that_mixture_meV_per_atom": 27}, "notes_on_the_results": {"notes": ["Another state ties with parallel spins, which are shown by convention.", "Through its 9 Cl, Ba shares faces with 2 Ba, edges with 4 Ba and 2 Np, and corners with 2 Ba and 2 Np. Through its 8 Cl, Np shares edges with 4 Ba and 2 Np, and corners with 4 Ba.", "The NpCl₄ in the mixture lies 5 meV per atom below a measured form, which is in space group I4_1/amd (COD 4031207).", "The magnetic order is undecided, since the lowest states are too close to rank with confidence.", "The gap depends on the order: in r²SCAN+rVV10 and on the same k-points, another state, with opposed spins and no net moment, has a gap that is 0.06 eV wider.", "The band gap is indirect, from the zone-boundary point k = (1, 0, −0.5) to the zone-boundary point k = (0.5, 0.5, −0.5). Both edges of the gap belong to the majority spin. The least direct gap within one spin lies at the zone-boundary point k = (0.5, 0.5, −0.5). r²SCAN puts the filled 5f levels of neptunium too high and the empty ones too low, so the real gap may be much wider than r²SCAN's, as it was by 1.5 to 2 eV in our tests of three dioxides. Here k is in the reciprocal axes of the conventional cell."]}, "run_times": {"relaxation_and_ground_state": ["The learned potential PET-OMat, first guess at the structure, which DFT may not use (11 atoms): 13 s on 4 vCPUs (AMD EPYC).", "r²SCAN+rVV10 single point, 7 runs (11 atoms): from 13 s (36 k-points, light settings) to 32 s (36 k-points, spin-polarised) on 4 vCPUs (AMD EPYC), summing to 2.8 min.", "r²SCAN+rVV10 single point, 9 runs (spin-polarised): from 12 s (22 atoms, 18 k-points, light settings) to 91 s (44 atoms, 12 k-points, light settings) on 16 vCPUs, summing to 4.9 min.", "r²SCAN+rVV10 relaxation (11 atoms, 36 k-points, spin-polarised, 10 steps): 79 s on 16 vCPUs (AMD EPYC).", "r²SCAN+rVV10 single point with band energies, 4 runs (11 atoms, spin-polarised): from 23 s (24 k-points, bands at 17 k-points) to 63 s (150 k-points, bands at 26 k-points) on 16 vCPUs, summing to 2.4 min.", "r²SCAN+rVV10+SOC single point with band energies (11 atoms, 24 k-points, bands at 17 k-points): 44 s on 16 vCPUs (AMD EPYC).", "Together these used 2.7 vCPU-hours."]}}